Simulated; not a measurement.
{"material": "amorphous SiO₂/largely crystalline HfO₂ with an oxide layer of 50% Mg and 50% Y", "family": "dipole layers between amorphous silica and largely crystalline hafnia", "design": {"dopant": "Mg", "codopant": "Y", "share": 50}, "added_cations_1e14_per_cm2": {"Mg": 3.63, "Y": 3.63}, "method": "Learned potentials made this structure. NEP89 quenched the two films, and PET-MAD relaxed them, and then, with every mass set to 25 u, melted the middle of the stack at 5000 K, held it at 3200 K for 4.5 ps, cooled it to 1400 K in 9 ps and then to 100 K, and relaxed it. r²SCAN at 500 eV (PAW, Γ point, dipole correction) then relaxed it for up to 12 steps, towards 0.12 eV/Å. Atoms tagged 0 stayed where the potentials put them, and those tagged 2 moved as one body. The undoped stacks' and crystalline oxides' values were calculated beforehand in the DFT code, with the same PAW files. A threshold shift is the vacuum step of a blank, which is the same stack with a layer of HfO₂, less this stack's.", "check_against_measurements": "This method missed its check: for six elements, differences between mean shifts were 0.32 V off, where 0.25 was allowed and predicting no change gives 0.44. That supports a large change's direction, and not its size. The other quantities are unchecked. Measured with Y alone, in other stacks: −0.14 V for 0.1 nm of its oxide, and −0.22 V for 0.7 nm (Zheng et al., IEEE Transactions on Electron Devices, 2022).", "limits": "There is no silicon channel, gate metal or fixed charge, and the layer was put at the interface by hand. The potentials have no explicit long-range electrostatics. PET-MAD's energies favour large dipoles more than r²SCAN's do, so it probably exaggerates differences between layers. The slab's free faces can set its gap. The melt's height is fixed by an assumed volume for each oxide, which the added thickness mostly repeats.", "note": "This is one small glass. Its step scatters from glass to glass by 0.6 to 1.2 V, depending on the layer, so only the mean of many is a prediction. A state's shares are as the DFT code divides it among the atoms, and another division would give other shares.", "zero_of_the_shifts": "The blank only adds HfO₂ to HfO₂, which should shift nothing, yet its vacuum step lies 0.26 ± 0.05 V from that of the stack with no layer, for an unknown cause. So the zero of these shifts is unsure by about that much, and those from the blank were mostly more negative than the measured ones.", "threshold_shift_of_all_cells_V": {"mean": -0.422, "standard_error": 0.072, "cells": 128, "mean_from_the_stack_with_no_layer": -0.158}, "r2SCAN": {"vacuum_step_hafnia_less_silica_eV": -1.626, "slab_gap_eV": 3.922, "highest_filled_state_shares": {"Si": 0.02, "O": 0.95, "Hf": 0.02, "Y": 0.01, "Mg": 0.01}, "lowest_empty_state_shares": {"Si": 0.0, "O": 0.46, "Hf": 0.53, "Y": 0.0, "Mg": 0.0}, "threshold_shift_V": 0.086, "largest_force_left_eV_per_angstrom": 0.116, "dopants": {"Mg": {"effective_coordination_number": 4.03, "oxygen_bond_angstrom": 1.988, "share_of_its_oxygens_on_Si": 0.5, "share_of_its_oxygens_on_Hf": 0.69}, "Y": {"effective_coordination_number": 5.75, "oxygen_bond_angstrom": 2.293, "share_of_its_oxygens_on_Si": 0.45, "share_of_its_oxygens_on_Hf": 0.6}}, "Si_O_Si_bridges": 42, "oxygens_on_one_Si": 13, "O_O_bonds": 0}, "structure_from_the_learned_potentials": {"cell_angstrom": [10.5, 10.5, 29.0], "elements": "Si O Si O O O O Si Si Si O Si Si O O O O O Si O O O Si Si O O Si O O Si Si O Si O O O O O Si O O Si O O O O O Si Si O O O O Si Si O O O O O O Si Si O O O O Si O Si O O O Hf Hf O Hf Hf O Hf Hf O O O O O O O O O Hf Hf Hf O O O O O O O Hf Hf Hf Hf O O O O Hf O O O Hf O O Hf O O O O O Hf O O O O O Hf O O O O Hf O Hf Hf Hf Hf O O O O O Hf Y O O O Y O Mg O O O Y O O Mg O Mg Y Mg", "tags": "111110010000110110011101010101100001001110000101001011000001110010111011222111211211211111222111121211121212111112122212112122121112111112111221111111111111111111", "positions_angstrom": [[4.637, 8.104, 11.088], [1.231, 9.055, 14.843], [0.482, 5.302, 9.822], [2.69, 7.045, 17.226], [5.612, 2.807, 10.444], [4.228, 0.771, 6.186], [3.615, 0.023, 8.54], [7.316, 6.886, 10.049], [8.544, 1.323, 6.302], [1.654, 8.799, 6.806], [7.317, 7.693, 6.283], [6.32, 3.353, 6.338], [5.906, 7.153, 15.795], [7.979, 3.323, 9.576], [10.498, 6.438, 8.727], [8.515, 7.685, 10.703], [7.157, 5.481, 10.915], [3.289, 8.769, 6.637], [4.272, 9.977, 7.155], [4.59, 9.565, 11.758], [9.736, 4.904, 10.704], [0.38, 5.64, 16.033], [1.027, 1.058, 6.017], [6.682, 2.352, 9.332], [3.034, 5.487, 8.203], [8.296, 3.509, 12.221], [7.544, 6.204, 6.926], [3.924, 10.118, 14.114], [8.376, 9.32, 8.166], [4.624, 3.668, 11.406], [8.25, 4.316, 10.801], [3.107, 3.1, 7.312], [0.102, 6.146, 7.147], [7.594, 2.522, 5.753], [7.888, 10.376, 5.886], [10.404, 1.93, 11.874], [9.104, 5.886, 6.619], [1.35, 9.315, 8.348], [9.74, 2.983, 12.899], [9.591, 0.011, 10.244], [0.267, 9.961, 12.506], [2.081, 4.222, 7.847], [1.308, 1.248, 7.623], [0.946, 4.78, 6.84], [2.177, 1.953, 5.239], [0.301, 4.182, 13.122], [8.712, 1.345, 7.946], [4.915, 9.012, 13.4], [7.343, 9.203, 6.886], [6.665, 4.953, 6.345], [3.444, 2.73, 11.914], [1.139, 9.95, 5.759], [6.572, 9.181, 13.443], [3.152, 5.982, 9.801], [8.544, 0.18, 9.07], [5.803, 9.532, 7.278], [6.145, 2.661, 7.816], [0.892, 7.412, 6.498], [7.179, 6.339, 8.504], [9.714, 8.126, 17.187], [1.156, 3.934, 9.165], [0.274, 0.493, 11.248], [2.012, 0.276, 8.734], [4.918, 3.121, 5.501], [4.184, 5.021, 10.584], [10.025, 1.533, 5.657], [1.731, 5.936, 10.613], [10.413, 9.415, 14.036], [3.566, 7.54, 10.014], [3.613, 2.255, 6.012], [4.559, 7.416, 12.642], [7.115, 0.797, 9.662], [2.18, 9.62, 21.912], [9.186, 7.949, 23.042], [0.447, 5.512, 21.434], [0.346, 8.664, 19.533], [9.231, 2.648, 20.792], [5.636, 2.188, 16.724], [9.196, 4.523, 21.94], [2.303, 2.203, 16.889], [5.768, 7.596, 19.231], [7.437, 6.704, 23.17], [0.371, 3.12, 16.484], [7.641, 8.637, 19.239], [5.684, 1.557, 22.617], [5.59, 5.65, 15.235], [9.109, 2.525, 14.299], [7.502, 3.157, 16.562], [2.143, 1.678, 18.922], [5.52, 4.268, 17.86], [3.927, 0.221, 22.449], [7.428, 0.221, 22.461], [5.684, 7.957, 23.036], [5.354, 9.488, 18.89], [3.971, 1.103, 20.665], [7.049, 0.43, 16.74], [5.794, 1.694, 18.812], [3.939, 9.143, 23.752], [0.506, 6.09, 19.343], [9.187, 1.553, 22.632], [0.662, 0.045, 18.79], [3.894, 5.238, 16.892], [7.201, 0.077, 18.742], [3.947, 5.516, 21.432], [3.941, 3.628, 20.38], [2.186, 1.557, 22.614], [2.262, 4.27, 17.736], [2.175, 7.05, 21.236], [1.25, 4.254, 14.811], [2.528, 9.429, 18.519], [5.401, 6.944, 17.338], [9.519, 8.023, 13.835], [2.238, 2.605, 20.826], [5.697, 4.53, 21.929], [3.995, 3.253, 16.195], [0.426, 0.219, 22.459], [5.677, 7.049, 21.23], [3.936, 6.702, 23.173], [7.374, 3.623, 20.285], [0.432, 9.139, 23.761], [3.868, 0.792, 16.835], [9.26, 7.481, 18.947], [7.426, 9.142, 23.761], [2.037, 2.368, 14.788], [2.196, 4.527, 21.931], [0.437, 6.698, 23.179], [7.538, 1.079, 20.592], [7.452, 5.513, 21.432], [0.511, 3.628, 20.399], [8.891, 5.712, 17.604], [9.204, 0.459, 18.392], [5.686, 9.622, 21.9], [7.498, 4.343, 18.245], [0.977, 0.564, 16.864], [0.195, 4.6, 17.862], [2.146, 7.528, 19.084], [5.616, 2.564, 20.798], [2.183, 7.952, 23.041], [7.311, 6.098, 19.473], [7.354, 7.84, 15.805], [0.315, 1.089, 20.603], [9.19, 7.046, 21.234], [9.18, 9.616, 21.915], [9.291, 6.876, 15.588], [3.882, 1.787, 13.78], [2.947, 5.277, 14.892], [3.941, 6.49, 19.53], [4.815, 8.138, 15.067], [7.114, 3.843, 14.249], [9.26, 3.308, 18.674], [3.94, 0.35, 18.828], [6.027, 7.8, 10.372], [5.336, 4.204, 12.799], [8.322, 5.513, 14.666], [2.912, 9.216, 16.079], [5.858, 2.007, 14.725], [9.289, 10.334, 14.806], [4.386, 5.722, 13.638], [1.593, 0.591, 10.282], [7.399, 9.749, 15.154], [9.319, 1.494, 16.295], [8.113, 8.315, 12.441]]}, "structure_after_r2SCAN": {"cell_angstrom": [10.5, 10.5, 29.0], "elements": "Si O Si O O O O Si Si Si O Si Si O O O O O Si O O O Si Si O O Si O O Si Si O Si O O O O O Si O O Si O O O O O Si Si O O O O Si Si O O O O O O Si Si O O O O Si O Si O O O Hf Hf O Hf Hf O Hf Hf O O O O O O O O O Hf Hf Hf O O O O O O O Hf Hf Hf Hf O O O O Hf O O O Hf O O Hf O O O O O Hf O O O O O Hf O O O O Hf O Hf Hf Hf Hf O O O O O Hf Y O O O Y O Mg O O O Y O O Mg O Mg Y Mg", "tags": "111110010000110110011101010101100001001110000101001011000001110010111011222111211211211111222111121211121212111112122212112122121112111112111221111111111111111111", "positions_angstrom": [[4.703, 8.121, 11.02], [1.384, 8.877, 14.696], [0.505, 5.322, 9.821], [2.916, 6.962, 17.085], [5.592, 2.783, 10.384], [4.228, 0.771, 6.186], [3.615, 0.023, 8.54], [7.361, 6.89, 10.025], [8.544, 1.323, 6.302], [1.654, 8.799, 6.806], [7.317, 7.693, 6.283], [6.32, 3.353, 6.338], [6.104, 7.104, 15.66], [7.975, 3.352, 9.557], [10.498, 6.438, 8.727], [8.594, 7.668, 10.627], [7.184, 5.503, 10.928], [3.289, 8.769, 6.637], [4.272, 9.977, 7.155], [4.658, 9.574, 11.7], [9.751, 4.924, 10.692], [0.585, 5.547, 15.865], [1.027, 1.058, 6.017], [6.702, 2.353, 9.313], [3.034, 5.487, 8.203], [8.377, 3.482, 12.174], [7.544, 6.204, 6.926], [4.065, 10.083, 14.061], [8.376, 9.32, 8.166], [4.625, 3.637, 11.351], [8.274, 4.332, 10.784], [3.107, 3.1, 7.312], [0.102, 6.146, 7.147], [7.594, 2.522, 5.753], [7.888, 10.376, 5.886], [10.459, 1.916, 11.793], [9.104, 5.886, 6.619], [1.35, 9.315, 8.348], [9.848, 2.982, 12.812], [9.616, 0.009, 10.218], [0.398, 9.928, 12.421], [2.081, 4.222, 7.847], [1.308, 1.248, 7.623], [0.946, 4.78, 6.84], [2.177, 1.953, 5.239], [0.428, 4.166, 13.003], [8.712, 1.345, 7.946], [5.047, 8.992, 13.321], [7.343, 9.203, 6.886], [6.665, 4.953, 6.345], [3.434, 2.712, 11.853], [1.139, 9.95, 5.759], [6.703, 9.16, 13.323], [3.175, 5.988, 9.789], [8.544, 0.18, 9.07], [5.803, 9.532, 7.278], [6.145, 2.661, 7.816], [0.892, 7.412, 6.498], [7.179, 6.339, 8.504], [9.933, 8.044, 17.023], [1.169, 3.946, 9.173], [0.319, 0.477, 11.196], [2.012, 0.276, 8.734], [4.918, 3.121, 5.501], [4.199, 5.036, 10.604], [10.025, 1.533, 5.657], [1.757, 5.961, 10.602], [10.573, 9.318, 13.917], [3.618, 7.538, 9.975], [3.613, 2.255, 6.012], [4.676, 7.411, 12.565], [7.136, 0.807, 9.679], [2.44, 9.556, 21.754], [9.446, 7.884, 22.884], [0.707, 5.448, 21.276], [0.581, 8.581, 19.364], [9.49, 2.581, 20.634], [5.862, 2.082, 16.599], [9.456, 4.458, 21.781], [2.552, 2.132, 16.747], [6.025, 7.524, 19.083], [7.697, 6.639, 23.012], [0.611, 3.028, 16.346], [7.892, 8.554, 19.073], [5.944, 1.492, 22.458], [5.777, 5.611, 15.076], [9.29, 2.496, 14.225], [7.728, 3.062, 16.439], [2.383, 1.61, 18.774], [5.746, 4.188, 17.717], [4.187, 0.157, 22.291], [7.688, 0.156, 22.302], [5.944, 7.893, 22.877], [5.602, 9.411, 18.781], [4.224, 1.041, 20.514], [7.273, 0.345, 16.628], [6.057, 1.627, 18.68], [4.199, 9.079, 23.594], [0.756, 6.004, 19.182], [9.447, 1.488, 22.474], [0.91, -0.035, 18.642], [4.114, 5.156, 16.746], [7.458, -0.006, 18.61], [4.207, 5.451, 21.274], [4.197, 3.561, 20.233], [2.446, 1.492, 22.456], [2.5, 4.184, 17.583], [2.435, 6.985, 21.077], [1.451, 4.151, 14.652], [2.777, 9.349, 18.392], [5.638, 6.854, 17.204], [9.659, 7.949, 13.68], [2.497, 2.537, 20.669], [5.957, 4.465, 21.771], [4.241, 3.173, 16.02], [0.686, 0.154, 22.301], [5.937, 6.984, 21.072], [4.196, 6.637, 23.015], [7.632, 3.551, 20.142], [0.692, 9.074, 23.602], [4.119, 0.724, 16.735], [9.504, 7.394, 18.78], [7.686, 9.077, 23.602], [2.258, 2.286, 14.655], [2.456, 4.462, 21.772], [0.697, 6.633, 23.021], [7.8, 1.001, 20.442], [7.712, 5.449, 21.274], [0.765, 3.554, 20.262], [9.112, 5.625, 17.442], [9.458, 0.374, 18.245], [5.946, 9.557, 21.742], [7.727, 4.257, 18.096], [1.254, 0.458, 16.709], [0.425, 4.531, 17.681], [2.392, 7.45, 18.935], [5.872, 2.5, 20.645], [2.443, 7.888, 22.882], [7.566, 6.025, 19.321], [7.555, 7.781, 15.642], [0.57, 1.008, 20.448], [9.45, 6.981, 21.076], [9.44, 9.552, 21.756], [9.491, 6.794, 15.431], [4.11, 1.759, 13.656], [3.129, 5.194, 14.77], [4.194, 6.407, 19.379], [5.0, 8.102, 14.977], [7.251, 3.778, 14.179], [9.506, 3.235, 18.521], [4.189, 0.268, 18.692], [6.093, 7.842, 10.305], [5.4, 4.074, 12.745], [8.495, 5.431, 14.55], [3.051, 9.174, 15.954], [6.099, 1.87, 14.612], [9.476, 10.247, 14.705], [4.531, 5.681, 13.509], [1.639, 0.603, 10.265], [7.558, 9.713, 15.025], [9.543, 1.418, 16.165], [8.225, 8.292, 12.359]]}, "run_times": ["melt and quench of 2 cells with the learned potential PET-MAD, 64 runs (162 atoms): 3,751 to 5,517 s each on 4 vCPUs (AMD EPYC).", "r²SCAN relaxation, 128 runs (162 atoms): 134 to 1,151 s each on 16 vCPUs (AMD EPYC, Intel Xeon).", "HSE06 single point, 4 runs (162 atoms): 426 to 586 s each on 16 vCPUs (AMD EPYC)."]}